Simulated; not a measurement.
{"formula": "Ba2LaFe3O9", "space_group": "P-3m1", "property": "electric field gradients and quadrupole couplings", "method": {"name": "r²SCAN+U (U = 2.5 eV on Fe)", "program": "dft", "known_error": "In our tests on 74 crystals, none a known magnet or with a U, 83 quadrupole couplings lay typically 10% from the measured ones, but small ones can be far off, and in four salts with nearly degenerate d orbitals Fe's Mössbauer splittings were mostly 1.6 to 3 times too large."}, "notes": ["The gradients are for atoms at rest. Vzz is the tensor's principal value of largest size. A coupling is the size of eQVzz/h, for the isotope's tabulated quadrupole moment Q (Stone, IAEA, INDC(NDS)-0833, 2021). A site's number counts its element's sites in the structure's order.", "The remaining notes are on the crystal's structure and ground state.", "In our tests on oxides, the gap in r²SCAN with a U missed measured ones by 0.5 eV on average, and was about as often too wide as too narrow.", "r²SCAN+U can choose the wrong magnetic order, or give one to a crystal that really has none."], "caution": "The crystal's structure or ground state is in some doubt; see the notes after the results.", "structure": {"cell": {"a": 5.577, "c": 6.817}, "sites": [["Ba", "2d", "1/3", "2/3", 0.3364], ["La", "1a", 0, 0, 0], ["Fe", "1b", 0, 0, 0.5], ["Fe", "2d", "1/3", "2/3", 0.8317], ["O", "3e", 0.5, 0, 0], ["O", "6i", 0.1639, 0.8361, 0.681]], "relaxed_in": "r²SCAN+U (U = 2.5 eV on Fe)", "starting_structure": "a calculated one from the Materials Project"}, "values": {"sites": {"Ba": {"Vzz_1e21_V_per_m2": 3.02, "asymmetry": 0.0, "isotope": "137Ba", "quadrupole_coupling_size_MHz": 17.2, "highest_NQR_line_MHz": 8.62}, "La": {"Vzz_1e21_V_per_m2": -7.08, "asymmetry": 0.0, "Vzz_axis": "along c", "isotope": "139La", "quadrupole_coupling_size_MHz": 35.3, "highest_NQR_line_MHz": 7.56}, "Fe1": {"Vzz_1e21_V_per_m2": -0.94, "asymmetry": 0.0}, "Fe2": {"Vzz_1e21_V_per_m2": 1.56, "asymmetry": 0.0}, "O1": {"Vzz_1e21_V_per_m2": 11.8, "asymmetry": 0.29, "isotope": "17O", "quadrupole_coupling_size_MHz": 7.31, "highest_NQR_line_MHz": 2.16}, "O2": {"Vzz_1e21_V_per_m2": 11.9, "asymmetry": 0.19, "isotope": "17O", "quadrupole_coupling_size_MHz": 7.34, "highest_NQR_line_MHz": 2.18}}}, "ground_state": {"method": "r²SCAN+U", "program": "dft", "energy_above_hull_meV_per_atom": 19, "magnetic_order": "antiferromagnetic"}, "notes_on_the_results": {"notes": ["The gradients are those of the magnetic state, whose order, uneven filling of the orbitals or slight distortion can give a site a gradient or an asymmetry that the structure's symmetry forbids. Where it makes a site's atoms differ, the largest is given. Vzz runs from +2.91 to +3.02 at Ba, from +0.87 to +1.56 at Fe2 and from +7.3 to +11.9 at O2. An NQR line leaves out the hyperfine field of that order, which would split it.", "The remaining notes are on the crystal's structure and ground state.", "In its magnetic order, a distortion shifts atoms by up to 0.05 Å, which is averaged out in the structure that is given.", "The electrons with a U may settle in several states, and this is the lowest that a search found in this cell."]}, "run_times": {"this_property": ["r²SCAN+U single point with electric field gradients (30 atoms, 144 k-points, spin-polarised): 35 s on 16 vCPUs (AMD EPYC)."]}}